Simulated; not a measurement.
{"property": "adsorption energy", "adsorbate": "MeOH", "adsorbate_name": "methanol", "adsorbate_formula": "CH4O", "surface": "bare rutile SnO₂(110)", "series": ["Adsorption of water and the alcohols, ROH, on bare rutile SnO₂(110), changing the group R", "Adsorption of MeOH on bare oxides, changing the oxide", "Adsorption of MeOH on the bare (110) faces of rutile oxides, changing the metal", "Adsorption of MeOH on rutile SnO₂(110), changing how the surface is ended"], "definition": "The energy of the slab with one adsorbate, less those of the relaxed clean slab and the free adsorbate, so that a negative one means binding. It has no zero-point, thermal or spin–orbit term.", "method": "Plane-wave PAW DFT, with a dipole correction and Gaussian smearing of 0.01 eV, extrapolated to none. r²SCAN+rVV10 relaxed the slabs at a cutoff of 570 eV with the Γ point. rev-vdW-DF2, RPBE-D3, HSE06-D3 and ωB97M-V are self-consistent single points on those structures, at 510 eV (570 for ωB97M-V). D3 is the dftd3 library's, with zero damping for RPBE and Becke–Johnson damping for HSE06. The free adsorbate is in a box, at Γ. The DFT code's cutoffs are the middle of a smooth edge, and its single points have its search for lower electronic states. The slab's runs have no spin, and that with the adsorbate was tested for a magnetic state.", "slab": "The slab was cut from the bulk crystal, with 4 trilayers, of which the lowest 2 are held. Its back is bare and relaxed. Its cell has 96 O and 48 Sn, and one adsorbate on one side, which is 0.78 per nm².", "search": "The learned potential PET-MAD with D3 proposed poses from 80 starts and 48 further moves. DFT took a few steps in 3 trials, and went on to relax 1. The search was for the whole molecule, and didn't look for its reactions, whose products may lie much lower. Starts were put in contact, so a barrier may lie between the gas and a structure here.", "known_errors": "Against 25 measured energies of small molecules on bare MgO, TiO₂ and ZnO, r²SCAN+rVV10 passed our check. It missed them by 0.12 eV on average (20% of their mean), always binding too strongly, and changes between like cases by 0.08 eV (23%). The other methods' errors in the energies were 9% in rev-vdW-DF2, 17% in RPBE-D3, 24% in HSE06-D3 and 19% in ωB97M-V. In 76 adsorptions of molecules on silicon and, less often, its oxide and nitride, mostly weak ones, the mean differences from our values corrected to CCSD(T) were 8% (0.05 eV) for r²SCAN+rVV10, 10% for rev-vdW-DF2, 12% for ωB97M-V, 15% for RPBE-D3 and 17% for HSE06-D3. In 70 random cases, two searches that were at least as thorough as this one differed by over 0.05 eV in five (by up to 1.2 eV, or about 50%), and in a sixth only one of them found a minimum with the molecule whole. So a lower structure is missed in a few per cent or more. In 25 cases, 1.3 to 2 times the area moved the energy by 0.02 eV on average (1%), and 0.19 at most. In 27 cases on nine crystalline faces, a slab half as thick again moved it by 0.01 eV on average (1%) and 0.08 at most, but on rutile TiO₂(110) the thickness moved it by up to 0.3 eV (12%).", "notes": ["Binding on this face changes with the number of layers. On the bare slab, split water is bound about 0.1 eV (6%) more weakly than with five or six."], "adsorption_energy_eV": {"r²SCAN+rVV10": -1.91, "rev-vdW-DF2": -1.66, "RPBE-D3": -1.44, "HSE06-D3": -1.81, "ωB97M-V": -1.89}, "agreement": "The 5 functionals agree on the sign. They span 0.47 eV, or 25% of r²SCAN+rVV10's value.", "log10_of_the_desorption_rate_per_s": {"about": "Only an estimate, which takes the binding energy for the barrier. Its prefactor of 1e15 per second is assumed, and could be off by two or three powers of ten. Each 0.1 eV of error in the energy is about another, and r²SCAN+rVV10 mostly binds too strongly, so the true rate is probably higher, and may lie outside the range. A reaction may come first.", "150 °C": {"r²SCAN+rVV10": -8, "range_over_the_functionals": [-8, -2]}, "300 °C": {"r²SCAN+rVV10": -2, "range_over_the_functionals": [-2, 2]}}, "in_r²SCAN+rVV10": {"geometry": {"about": "A bond here is a distance within 0.4 Å of the sum of two covalent radii, or 0.3 Å with H.", "binding": "Its O is bonded to 1 Sn of the surface. It donates 1 hydrogen bond.", "bonds_to_the_surface": {"adsorbate O (which had bonds to 1 C and 1 H) to surface Sn (which had bonds to 5 O)": {"ang": [2.13], "bond_index_ICOBI": [0.41]}}, "hydrogen_bonds_ang": [{"adsorbate O–H···O": 1.41}], "height_of_its_lowest_O_over_the_outermost_O_ang": 0.58, "its_most_changed_bonds_free_and_adsorbed_ang": {"O–H": [[0.96, 1.089]], "C–O": [[1.42, 1.441]], "C–H": [[1.095, 1.088], [1.088, 1.089], [1.095, 1.095]]}, "angles_free_and_adsorbed_deg": {"at its bonded O": [[108.1], [111.0]]}, "largest_move_in_the_slab_but_for_H_ang": {"O": 0.25}, "shortest_distance_to_its_periodic_images_ang": 9.57}, "parts_of_the_energy_eV": {"straining_the_slab": 0.37, "straining_the_adsorbate": 0.37, "joining_the_two_in_those_shapes": -2.65}, "rVV10's_term_within_the_whole_eV": -0.25, "bader_charges_e": {"net_on_the_adsorbate's_atoms": 0.05, "at_its_closest_bonds_before_and_after": {"adsorbate O (which had bonds to 1 C and 1 H)": [-1.11, -1.19], "surface Sn (which had bonds to 5 O)": [2.53, 2.6]}}, "dipole_of_the_free_adsorbate_debye": 1.6, "shift_of_the_vacuum_level_on_adsorption_eV": -0.52, "vibrations": {"about": "Harmonic and unscaled. The slab is fixed. Modes against the surface are rough, and those under 100 cm⁻¹ aren't listed.", "free_per_cm": [3829, 3113, 3035, 2982, 1507, 1494, 1472, 1373, 1172, 1082, 1041, 301], "adsorbed_per_cm": [3140, 3100, 3004, 1760, 1509, 1494, 1482, 1419, 1225, 1176, 1141, 1000, 412, 254, 212, 162, 130], "change_of_zero_point_energy_on_adsorption_eV": 0.02}, "structure": {"about": "In Å, from the slab's nearest atom, with z along the outward normal.", "cell_ang": [[11.709, 0.0, 0.0], [4.018, 10.997, 0.0], [0.0, 0.0, 30.0]], "adsorbate": ["C 0.87 -2.85 1.57", "O 1.44 -1.94 0.60", "H -0.18 -3.04 1.35", "H 1.44 -3.78 1.54", "H 0.96 -2.39 2.55", "H 0.80 -1.07 0.47"], "nearest_atoms_of_the_slab": ["O 0.00 0.00 0.00", "Sn 1.75 -2.50 -1.42", "O 2.39 -0.53 -1.49", "O -0.33 -2.44 -1.50", "Sn 1.19 1.14 -1.20", "Sn -1.47 -0.73 -1.21", "O 1.14 -4.47 -1.21", "O 3.81 -2.61 -1.23", "O 3.68 -5.27 0.03", "O -2.72 -1.66 0.02", "Sn -0.86 -4.38 -1.58", "O -0.21 0.30 -2.58", "O 2.48 2.01 0.01", "O 1.09 -7.13 0.04", "Sn 2.37 -6.18 -1.14", "Sn 4.41 -0.70 -1.56"]}}, "orbital_levels_from_the_vacuum_eV": {"about": "A thin slab's edges differ from a thick crystal's, and may be those of either face. An empty level within 1.2 eV of the vacuum is left out.", "r²SCAN+rVV10": {"clean_slab_over_the_whole_zone": {"highest_filled": -7.83, "lowest_empty": -6.4}, "free_adsorbate": {"highest_filled": -6.6}, "with_the_adsorbate_on_the_mesh": {"highest_filled": -7.34, "lowest_empty": -5.86, "shares_of_those_on_the_adsorbate": [0.0, 0.01]}}, "HSE06": {"clean_slab_over_the_whole_zone": {"highest_filled": -8.64, "lowest_empty": -6.22}, "free_adsorbate": {"highest_filled": -7.58}, "with_the_adsorbate_on_the_mesh": {"highest_filled": -8.14, "lowest_empty": -5.67, "shares_of_those_on_the_adsorbate": [0.0, 0.0]}}}, "runs_below": "They are those on the slab with its adsorbate, and any that ran out of memory. The references' had like inputs, and are left out with their warnings. The first steps were stopped after six on purpose, which the DFT code can call a failure.", "run_times": ["search for poses with the learned potential PET-MAD-S 1.6.0 and D3 (150 atoms): 3,061 s on 16 vCPUs (AMD EPYC).", "r²SCAN+rVV10 first steps from several poses in the DFT code (150 atoms): 303 s on 8 vCPUs (AMD EPYC).", "r²SCAN+rVV10 relaxation (150 atoms): 199 s on 8 vCPUs (AMD EPYC).", "r²SCAN+rVV10 forces at displaced structures, for vibrations, in the DFT code (150 atoms): 1,828 s on 8 vCPUs (AMD EPYC).", "r²SCAN+rVV10 single point (150 atoms): 369 s on 8 vCPUs (AMD EPYC).", "rev-vdW-DF2 and RPBE single points (150 atoms): 78 s on 8 vCPUs (AMD EPYC).", "HSE06 single point (150 atoms): 21 s on one H200.", "ωB97M-V single point (150 atoms): 27 s on one H200."]}